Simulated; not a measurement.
{"formula": "SrMn3Al9", "space_group": "C2/m", "property": "magnetic ground state among collinear orders", "method": {"name": "r²SCAN", "program": "dft", "known_error": "On metals of V to Ni other than oxides and halides in our tests, it told rightly whether a magnet has a net moment or is an antiferromagnet in 82 of 96, made strong magnets' net moments 14% too large on average, and gave moments to 13 of 22 that have no magnetic order. Its competing phases and elements may have used any of our builds. Put on one zero, their energies agreed within 0.13 meV per atom in nine of ten, but about one magnetic run in fifty ended in another state."}, "notes": ["The moments are spins alone, and a site's is that within a sphere whose radius is about 0.4 of its atom's shortest bond.", "A label such as Mn1 counts that element's sites, in the structure's order.", "Plain r²SCAN's moments in the antiferromagnetic metals that we tested were about right where the measured ones are large, but 1 to 2 μB too high where those are about 2 μB or less. Plain r²SCAN also gives moments, small or large, to many metals that have no magnetic order."], "caution": "Some of these results are doubtful; see the notes after them.", "values": {"magnetic_order": "antiferromagnetic", "kind_of_order_is_decided_in_this_method": true, "net_moment_μB_per_formula_unit": 0.0, "site_moments_μB": {"Mn1": [2.93, -2.93], "Mn2": [2.98, -2.98], "Al1": [0.05, -0.05], "Al2": [0.03, -0.03]}, "list_of_orders": [{"order": "parallel spins", "energy_meV_per_magnetic_atom": 0}, {"order": "the ground state's order (spins opposed in all of the Mn2–Mn2 pairs at 2.61 Å, all of the Mn1–Mn2 pairs at 4.55 Å and none of the Mn2–Mn2 pairs at 6.39 Å)", "energy_meV_per_magnetic_atom": 10.6}, {"order": "spins opposed in half of the Mn2–Mn2 pairs at 2.61 Å, half of the Mn1–Mn2 pairs at 4.55 Å and all of the Mn2–Mn2 pairs at 6.39 Å", "energy_meV_per_magnetic_atom": 11.5}]}, "structure": {"cell": {"a": 5.184, "b": 13.022, "c": 6.872, "beta": 111.46}, "sites": [["Sr", "2a", 0, 0, 0], ["Mn", "2d", 0, 0.5, 0.5], ["Mn", "4e", 0.25, 0.25, 0], ["Al", "2c", 0, 0, 0.5], ["Al", "8j", 0.1019, 0.3834, 0.2237], ["Al", "8j", 0.1789, 0.1768, 0.3456]], "relaxed_in": "r²SCAN", "starting_structure": "a calculated one, made by putting other elements into a structure from the Materials Project or the Crystallography Open Database and relaxing it with the learned potential PET-OMat"}, "ground_state": {"method": "r²SCAN", "program": "dft", "energy_above_hull_meV_per_atom": 31}, "notes_on_the_results": {"notes": ["By their coarse meshes of k-points, the list's energies can be several meV off.", "Spins are opposed in all of the Mn2–Mn2 pairs at 2.59 Å.", "This is the lowest state found from 13 collinear starts. The list's distances and energies, per Mn, are from rougher runs with fewer k-points, on the structure relaxed from parallel spins. With the two compared states relaxed and with the full k-points, this state lies 4.8 meV per Mn below parallel spins. The list leaves out further states, from +12.5 up.", "This order ends lower than in the list, after a relaxation that shifts atoms by up to 0.04 Å."]}}